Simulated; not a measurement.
{"formula": "Zr4Al3C6", "space_group": "P6_3/mmc", "property": "plasma frequency and Fermi velocity", "method": {"name": "r²SCAN", "program": "The DFT code and BoltzTraP2 26.3.1", "known_error": "In our tests on 28 metals, its plasma frequencies missed the measured ones by 13% in the median and were mostly too high, most of all in the magnets Fe and FeSn, at 1.7 and 2.6 times the measured."}, "notes": ["BoltzTraP2 interpolated the bands from 1084 irreducible k-points. The sums over the Fermi surface are at 300 K, without spin–orbit coupling. The plasma frequency is Drude's, unscreened. All electrons are taken to have one mean free path λ, which isn't calculated. Correlations that make electrons heavier are left out."], "values": {"plasma_frequency_eV": 3.17, "rms_fermi_velocity_1e5_m_per_s": 8.07, "resistivity_times_mean_free_path_1e-16_ohm_m2": 39.4, "lowest_plasma_frequency_eV": 0.45, "highest_plasma_frequency_eV": 3.87, "resistivity_times_mean_free_path_along_best_axis_1e-16_ohm_m2": 26.5, "resistivity_times_mean_free_path_along_worst_axis_1e-16_ohm_m2": null}, "structure": {"cell": {"a": 3.348, "c": 33.048}, "sites": [["Zr", "4e", 0, 0, 0.1206], ["Zr", "4f", "1/3", "2/3", 0.0401], ["Al", "2c", "1/3", "2/3", 0.25], ["Al", "4f", "1/3", "2/3", 0.6893], ["C", "2a", 0, 0, 0], ["C", "2d", "1/3", "2/3", 0.75], ["C", "4f", "1/3", "2/3", 0.1684], ["C", "4f", "1/3", "2/3", 0.5832]], "relaxed_in": "r²SCAN", "starting_structure": "a calculated one from the Materials Project"}, "ground_state": {"method": "r²SCAN", "program": "dft", "energy_above_hull_meV_per_atom": 0, "magnetic_order": "none"}, "notes_on_the_results": {"notes": ["The plasma frequency is 3.87 eV in the ab plane and 0.45 along c, with a root mean square of 3.17.", "The resistivity times λ is 26.5 × 10⁻¹⁶ Ω m² in the ab plane and 1900 along c, with a harmonic mean of 39.4. A product of over 999 isn't given as a value, since it is only rough, and the k-mesh's noise can make it far too low."]}, "run_times": {"this_property": ["r²SCAN single point with band energies, 9 runs (26 atoms, 288 k-points): from 14 s (bands at 48 k-points) to 88 s (bands at 320 k-points) on 16 vCPUs, summing to 5.0 min.", "BoltzTraP2, band interpolation and Boltzmann transport, 5 runs (26 atoms, 5 bands): from 4 s (48 irreducible k-points) to 17 s (1,084 irreducible k-points) on 4 vCPUs (Intel Xeon), summing to 34 s.", "Together these used 83 vCPU-minutes."]}}